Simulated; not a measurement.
{"formula": "RuCuZn3", "space_group": "Cmcm", "property": "relaxed structure and formation energy", "method": {"name": "r²SCAN", "program": "dft", "known_error": "On alloys and other crystals with few anions or none in our tests, it missed measured formation enthalpies by 0.05 eV per atom and volumes by 1.5% on average. Its competing phases and elements may have used any of our builds. Put on one zero, their energies agreed within 0.13 meV per atom in nine of ten, but about one magnetic run in fifty ended in another state."}, "notes": ["A learned potential took the relaxation's first steps, and DFT finished it. No distortion of lower symmetry was looked for, except any that an order of spins or orbitals brings, so the crystal may be unstable against one.", "The hull is built from a list of measured and predicted phases of these elements, in the same method. Most of those were relaxed by a learned potential and then loosely by DFT, which in a few left the potential's cell as it was.", "In our tests the cohesive energies of 22 transition metals missed by 0.4 eV per atom on average, and a compound carries its elements' errors in proportion.", "The states at the Fermi level are averaged over about 0.1 eV.", "A label such as Zn1 counts that element's sites, in the structure's order.", "The formation energy is relative to hcp Ru, fcc Cu and hcp Zn.", "Our list of phases has no other structure of this formula, so none was compared."], "structure": {"cell": {"a": 4.145, "b": 15.31, "c": 4.141}, "sites": [["Ru", "4c", 0, 0.151, 0.25], ["Cu", "4c", 0, 0.3458, 0.25], ["Zn", "4c", 0, 0.5572, 0.25], ["Zn", "4c", 0, 0.7506, 0.25], ["Zn", "4c", 0, 0.9497, 0.25]], "relaxed_in": "r²SCAN", "before_relaxation": {"source": "a calculated one from the Alexandria database", "space_group": "Cmcm", "cell": {"a": 4.187, "b": 15.7, "c": 4.183}, "sites": [["Ru", "4c", 0, 0.1511, 0.25], ["Cu", "4c", 0, 0.3452, 0.25], ["Zn", "4c", 0, 0.5579, 0.25], ["Zn", "4c", 0, 0.7506, 0.25], ["Zn", "4c", 0, 0.9489, 0.25]]}}, "values": {"formation_energy_eV_per_atom": -0.06, "energy_above_hull_meV_per_atom": 88, "cohesive_energy_eV_per_atom": 2.98, "band_gap_eV": 0.0, "states_at_fermi_level_per_eV_per_atom": 0.37, "unenhanced_sommerfeld_coefficient_mJ_per_K2_per_mol_of_atoms": 0.88, "density_g_per_cm3": 9.12, "volume_Å3_per_atom": 13.14, "magnetic_order": "none", "dimensions_of_bonding": 3, "is_polar": false, "nearest_neighbours_Å": {"Ru–Zn": 2.52, "Cu–Zn": 2.53, "Zn–Zn": 2.58}, "neighbours": {"Ru": "8 Zn at 2.52 to 2.58 Å and 5 Cu (4 at 2.93 and 1 at 2.98 Å)", "Cu": "8 Zn at 2.53 to 2.61 Å and 5 Ru (4 at 2.93 and 1 at 2.98 Å)", "Zn1": "2 Ru at 2.52 Å, 2 Cu at 2.55 Å and 9 Zn at 2.65 to 2.96 Å", "Zn2": "4 Cu (2 at 2.53 and 2 at 2.54 Å), 4 Ru (2 at 2.56 and 2 at 2.57 Å) and 5 Zn (4 at 2.93 and 1 at 2.96 Å)", "Zn3": "8 Zn (2 at 2.58, 2 at 2.65 and 4 at 2.93 Å), 2 Ru at 2.58 Å and 2 Cu at 2.61 Å"}, "lowest_mixture_of_other_formulas": [{"formula": "RuZn3", "space_group": "I4/mmm", "share_of_atoms": 0.6, "formation_energy_eV_per_atom": -0.175, "structure_is_from": "the Materials Project"}, {"formula": "Cu3Zn", "space_group": "Pm-3m", "share_of_atoms": 0.2, "formation_energy_eV_per_atom": -0.076, "structure_is_by_analogy": true}, {"formula": "RuCuZn2", "space_group": "P4/mmm", "share_of_atoms": 0.2, "formation_energy_eV_per_atom": -0.137, "structure_is_from": "Alexandria"}], "energy_above_that_mixture_meV_per_atom": 88}, "notes_on_the_results": {"notes": ["No lower state came from starting with parallel or opposed spins."]}, "run_times": {"relaxation_and_ground_state": ["The learned potential PET-MAD, first guess at the structure, which DFT may not use (10 atoms): 13 s on 4 vCPUs (AMD EPYC).", "r²SCAN single point, 8 runs (10 atoms): from 20 s (280 k-points, light settings) to 56 s (280 k-points, spin-polarised, light settings) on 4 vCPUs (Intel Xeon), summing to 4.7 min.", "r²SCAN single point, 4 runs (20 atoms, spin-polarised, light settings): from 20 s to 44 s (both of those: 144 k-points) on 16 vCPUs (Intel Xeon), summing to 2.0 min.", "r²SCAN relaxation (10 atoms, 270 k-points, 5 steps): 12 s on 16 vCPUs (Intel Xeon).", "r²SCAN single point with band energies (10 atoms, 336 k-points, bands at 286 k-points): 17 s on 16 vCPUs (Intel Xeon).", "Together these used 60 vCPU-minutes."]}}